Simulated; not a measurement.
{"formula": "YbCo(OH)2Cl2", "space_group": "Pm", "property": "band gap", "method": {"name": "HSE06, without phonons or spin–orbit coupling", "program": "dft"}, "notes": ["HSE06 exaggerates a metal's splitting of the spins, and can make a half-metal of one that really has no such gap, or no moments.", "The calculation keeps the crystal's symmetry, so it could miss a gap that needs orbitals or charges to order, or atoms to pair.", "The remaining notes are on the crystal's structure and ground state.", "r²SCAN binds trivalent Yb too weakly, by about 0.6 eV for each Yb atom beyond its usual error, and divalent YbCl₂ by 0.4, in our tests against measurement. It also puts Yb's filled 4f levels too high, which narrows the gap of a compound of divalent Yb or closes it.", "r²SCAN+U+rVV10 can choose the wrong magnetic order, or give one to a crystal that really has none.", "With a U, an order of the d orbitals can distort a crystal far more than it really does."], "caution": "Some of these results are doubtful; see the notes after them.", "structure": {"cell": {"a": 6.688, "b": 3.584, "c": 9.657, "beta": 92.31}, "sites": [["Yb", "1a", 0, 0, 0], ["Yb", "1b", 0.5, 0.5, 0.0015], ["Co", "1a", 0.2757, 0, 0.5648], ["Co", "1b", 0.8479, 0.5, 0.5016], ["O", "1a", 0.6696, 0, 0.9279], ["O", "1a", 0.7236, 0, 0.4521], ["O", "1b", 0.1425, 0.5, 0.4675], ["O", "1b", 0.1743, 0.5, 0.9305], ["H", "1a", 0.6624, 0, 0.8271], ["H", "1a", 0.6735, 0, 0.3571], ["H", "1b", 0.1645, 0.5, 0.3693], ["H", "1b", 0.1691, 0.5, 0.8297], ["Cl", "1a", 0.3423, 0, 0.1858], ["Cl", "1a", 0.9761, 0, 0.7052], ["Cl", "1b", 0.475, 0.5, 0.6895], ["Cl", "1b", 0.8416, 0.5, 0.1814]], "relaxed_in": "r²SCAN+U+rVV10 (U = 2.3 eV on Co)", "starting_structure": "a calculated one from the Open Quantum Materials Database"}, "values": {"band_gap_eV": 0.0, "gap_of_one_spin_eV": 3.15, "sizes_of_the_largest_moments_within_atomic_spheres_μB": {"Co": 2.58, "Yb": 0.19}}, "ground_state": {"method": "r²SCAN+U+rVV10", "program": "dft", "energy_above_hull_meV_per_atom": 125, "band_gap_eV": 0.0, "band_gap_with_spin_orbit_eV": 0.0, "magnetic_order": "ferromagnetic", "kind_of_order_is_decided_in_this_method": false}, "notes_on_the_results": {"notes": ["The bands touch, cross or nearly do, so any gap is under 0.05 eV.", "The band edges aren't followed once the gap has closed, so how far the bands overlap or have crossed is unknown.", "It is a half-metal in HSE06: the majority spin has a gap of 3.15 eV, with the Fermi level about 1.6 eV above the gap's lower edge.", "In r²SCAN+U+rVV10 it is a half-metal too.", "The remaining notes are on the crystal's structure and ground state.", "The crystal's relaxation began in space group P3m1 with 8 atoms in the primitive cell, and didn't keep that symmetry.", "The lowest calculated mixture of competing phases rests on the fitted energy of Co, with which that metal's compounds are usually off by 0.1 eV for each of its atoms, and seldom by over 0.3. Alloys and other metal-rich compounds of Co are left out in r²SCAN+U+rVV10, and one of them might lower the mixture.", "The magnetic order is undecided, since an order that lay near or below parallel spins in rougher runs has no final run on this structure.", "The ground state's Fermi level lies less than 0.1 eV below a gap of about 1.1 eV, with 1 hole between them for every 16 atoms.", "The crystal comes out as a metal with its U, which suits insulators: a U favours moments, and an order of charges or orbitals that would open a gap can be missed."], "on_the_method": {"known_error": "In our tests HSE06 and r²SCAN disagreed on which magnets are half-metals, as on Co₂MnSi and Co₂FeSi, and we have no test of one spin's gap against measurement."}}, "run_times": {"this_property": ["HSE06 single point with band energies, 2 runs (16 atoms, 72 k-points, bands at 10 k-points, spin-polarised): 43 to 58 min each on 16 vCPUs.", "PBEsol+U single point, 2 runs (16 atoms, 18 k-points, spin-polarised): 27 to 54 s each on 4 vCPUs (AMD EPYC).", "PBEsol+U search for the lowest filling of the orbitals (16 atoms, 18 k-points, spin-polarised, light settings): 2.2 min on 4 vCPUs (AMD EPYC).", "Together these used 27 vCPU-hours."]}}